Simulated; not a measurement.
{"formula": "FeRh", "space_group": "Pm-3m", "property": "dilute substitutional solute", "of": {"solute": "Mn"}, "method": {"name": "r²SCAN supercell, relaxed in a fixed cell and corrected for its strain", "program": "dft", "known_error": "In pure non-magnetic metals, plain r²SCAN missed 22 measured heats of solution by 0.13 eV on average and up to 0.5, 32 changes of volume by 0.6 Å³ and up to 3.8, with transition metals' the worst, and 18 bindings with a vacancy by 0.07 eV and up to 0.2, and all three heats at saturation were 0.3 to 0.7 eV too high; no compound was checked; no magnet was checked in this functional."}, "notes": ["One atom of Mn took the place of one of Fe or Rh in a ferromagnetic supercell of 64 atoms that repeats every 10.4 Å, and the atoms were relaxed in the fixed cell. Each of two unlike sites was calculated.", "The remaining notes are on the crystal's structure and ground state.", "r²SCAN can give a metal moments that are too large, or that the real one lacks, and can choose the wrong order."], "caution": "The crystal's structure or ground state is in some doubt; see the notes after the results.", "values": {"replaces": "Fe", "heat_of_solution_from_its_element_eV": -1.08, "chemical_potential_of_the_replaced_atom_for_that_heat_from_its_element_eV": -0.46, "heat_of_solution_at_saturation_eV": -0.03, "change_of_volume_Å3_per_solute_atom": 2.0, "solute_moment_μB": 3.9}, "structure": {"cell": {"a": 2.992}, "sites": [["Fe", "1a", 0, 0, 0], ["Rh", "1b", 0.5, 0.5, 0.5]], "relaxed_in": "r²SCAN", "starting_structure": "a measured one from the Crystallography Open Database"}, "ground_state": {"method": "r²SCAN", "program": "dft", "energy_above_hull_meV_per_atom": 0, "magnetic_order": "ferromagnetic"}, "notes_on_the_results": {"notes": ["Its heat of solution on Fe is −1.08 eV, counted from antiferromagnetic δ-Mn (space group Im-3m, lower in r²SCAN than its usual form), so dissolving it gives off heat. That is for the growth of the host that favours the solute most, with a chemical potential, counted from the element at 0 K, of −0.46 eV for Fe, in equilibrium with solid FeRh₇ from Alexandria. The heat would be 0.01 eV on Rh, in the growth that favours each. So those differences needn't be site preferences. The Mn prefers the site of Fe to that of Rh by 1.40 eV where the host is grown poorest in Fe, and the site of Fe to that of Rh by 0.78 eV where it is poorest in Rh. At saturation the heat on Fe is −0.03 eV, with chemical potentials, counted from the elements at 0 K, of −0.75 eV for Mn and −0.16 eV for Fe, in equilibrium with solid MnFe₅Rh₆ (structure by analogy). That heat depends on how stable solid MnFe₅Rh₆ really is, for which only a predicted structure was used. With little or no cost even then, it may dissolve far beyond the dilute limit, or form a compound that isn't listed.", "With the Mn on Fe, relaxing moves the nearest atoms: 8 Rh by 0.03 Å outwards; 6 Fe by 0.01 Å inwards. The Mn stays on the site, and as nearest neighbours has 8 Rh at 2.62 Å and 6 Fe at 2.98 Å. By the cell's stress and the host's bulk modulus, each atom of Mn would swell the crystal by 2.0 Å³, or 15% of a mean atom's volume. The Mn has a moment of 3.94 μB, along the host's. It changes the crystal's net moment by +0.81 μB.", "On Rh the Mn would change the volume by −1.0 Å³, has a moment of 3.39 μB along the host's, and has 8 Fe at 2.58 Å and 6 Rh at 2.99 Å.", "No site between the atoms was calculated. Each cell was relaxed again after the Mn had been pushed 0.3 Å off its place, so that no symmetry could hold it. That gained no more than 0.02 eV. A lower form may still have been missed. Zero-point motion and the entropy of vibrations are left out.", "The remaining notes are on the crystal's structure and ground state.", "The ground state leaves out spin–orbit coupling, which is strong on Rh, and can change or remove the moments, and with them the order and any gap."]}, "run_times": {"this_property": ["Choice of a supercell: 3 s on 16 vCPUs (AMD EPYC).", "r²SCAN single point, 3 runs (2 atoms, 6,912 k-points, spin-polarised): 6 to 14 s each on 4 vCPUs (Intel Xeon), summing to 29 s.", "r²SCAN single point, 6 runs (64 atoms, spin-polarised): from 19 s (3×3×3 k-mesh) to 3.2 min (6×6×6 k-mesh) on 16 vCPUs, summing to 7.8 min.", "r²SCAN relaxation in a fixed cell, 6 runs (64 atoms, 3×3×3 k-mesh, spin-polarised): from 35 s (3 steps) to 6.6 min (5 steps) on 16 vCPUs (Intel Xeon), summing to 16 min.", "Together these used 6.3 vCPU-hours.", "Its runs, timed or not, include those on the perfect crystal, but not any shared ones behind its elements' energies and its competing phases."]}}